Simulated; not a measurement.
{"formula": "Sc3Zr3MnSb2", "space_group": "P-62m", "property": "magnetic moments under pressure", "method": {"name": "r²SCAN, from cells of slightly less and more volume with the shape and atoms relaxed, at 0 K", "program": "dft", "known_error": "In our tests of r²SCAN on three strongly magnetic metals, the net moment's fall with pressure was within 12% of the measured one in two of them, but three times too small in YFe₂, and in 29 crystals whose d ln m/d ln V was 1 or more, another meta-GGA found no magnetic order in half, and typically differed by a factor of two in the rest."}, "notes": ["The values leave out spin–orbit coupling.", "The remaining notes are on the crystal's structure and ground state.", "r²SCAN can give a metal moments that are too large, or that the real one lacks, and can choose the wrong order."], "values": {"log_moment_slope_with_log_volume": 2.22, "hydrostatic_bulk_modulus_GPa": 73.2}, "structure": {"cell": {"a": 7.686, "c": 3.966}, "sites": [["Sc", "3f", 0.3987, 0, 0], ["Zr", "3g", 0.765, 0, 0.5], ["Mn", "1a", 0, 0, 0], ["Sb", "2d", "1/3", "2/3", 0.5]], "relaxed_in": "r²SCAN", "starting_structure": "a calculated one from the Open Quantum Materials Database"}, "ground_state": {"method": "r²SCAN", "program": "dft", "energy_above_hull_meV_per_atom": 43, "magnetic_order": "antiferromagnetic"}, "notes_on_the_results": {"notes": ["With 2% less and more volume (steps of 0.02 in ln V), and the shape and atoms relaxed, in the same magnetic order, the pressure changes by +1.48 and −1.45 GPa, which is a bulk modulus of 73.2 GPa. Each 1% of volume changes a by 0.13% and c by 0.74%.", "The integral of the spin density's size, which is 0.56 μB per atom, changes by −4.61% when squeezed and by +4.29% when stretched, so d ln m/d ln V is 2.22."]}, "run_times": {"this_property": ["r²SCAN relaxation in a fixed cell, 8 runs (18 atoms, 240 k-points, spin-polarised): from 89 s (3 steps) to 2.8 min (4 steps) on 16 vCPUs (AMD EPYC), summing to 15 min."]}}